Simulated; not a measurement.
{"formula": "La3RhAu", "space_group": "Cmcm", "property": "relaxed structure and formation energy", "method": {"name": "r²SCAN", "program": "dft", "known_error": "On alloys and other crystals with few anions or none in our tests, it missed measured formation enthalpies by 0.05 eV per atom and volumes by 1.5% on average. Its competing phases and elements may have used any of our builds. Put on one zero, their energies agreed within 0.13 meV per atom in nine of ten, but about one magnetic run in fifty ended in another state."}, "notes": ["A learned potential took the relaxation's first steps, and DFT finished it. No distortion of lower symmetry was looked for, except any that an order of spins or orbitals brings, so the crystal may be unstable against one.", "The values with spin–orbit coupling rest on a further run, with no atom moved. All the others leave it out.", "The hull is built from a list of measured and predicted phases of these elements, in the same method. Most of those were relaxed by a learned potential and then loosely by DFT, which in a few left the potential's cell as it was.", "In our tests the cohesive energies of 22 transition metals missed by 0.4 eV per atom on average, and a compound carries its elements' errors in proportion.", "The states at the Fermi level are averaged over about 0.1 eV.", "A label such as La1 counts that element's sites, in the structure's order.", "The formation energy is relative to double hcp La, fcc Rh and fcc Au."], "caution": "Some of these results are doubtful; see the notes after them.", "values": {"formation_energy_eV_per_atom": -0.707, "energy_above_hull_meV_per_atom": 25, "cohesive_energy_eV_per_atom": 4.84, "band_gap_eV": 0.0, "states_at_fermi_level_per_eV_per_atom": 0.86, "unenhanced_sommerfeld_coefficient_mJ_per_K2_per_mol_of_atoms": 2.02, "density_g_per_cm3": 7.91, "volume_Å3_per_atom": 30.1, "magnetic_order": "none", "formation_energy_with_spin_orbit_eV_per_atom": -0.716, "band_gap_with_spin_orbit_eV": 0.0, "states_at_fermi_level_with_spin_orbit_per_eV_per_atom": 0.85, "dimensions_of_bonding": 3, "is_polar": false, "nearest_neighbours_Å": {"La–Rh": 2.86, "La–Au": 3.1}, "neighbours": {"La1": "2 Rh at 2.89 Å, 2 Au at 3.10 Å and 10 La (4 at 4.03, 4 at 4.10 and 2 at 4.15 Å)", "La2": "2 Rh at 2.86 Å (93° apart), 3 Au (2 at 3.26 and 1 at 3.70 Å) and 10 La at 3.95 to 4.15 Å", "Rh": "6 La (4 at 2.86 and 2 at 2.89 Å) [octahedron]", "Au": "8 La (2 at 3.10, 4 at 3.26 and 2 at 3.70 Å)"}, "lowest_mixture_of_other_formulas": [{"formula": "La5Rh3", "space_group": "P-1", "share_of_atoms": 0.4, "formation_energy_eV_per_atom": -0.67, "structure_is_from": "Alexandria"}, {"formula": "La5RhAu2", "space_group": "Pnma", "share_of_atoms": 0.4, "formation_energy_eV_per_atom": -0.709, "structure_is_by_analogy": true}, {"formula": "LaAu", "space_group": "Cmcm", "share_of_atoms": 0.2, "formation_energy_eV_per_atom": -0.9, "structure_is_from": "the Materials Project"}], "energy_above_that_mixture_meV_per_atom": 25}, "structure": {"cell": {"a": 4.15, "b": 13.545, "c": 10.707}, "sites": [["La", "4c", 0, 0.0798, 0.25], ["La", "8f", 0, 0.3635, 0.0645], ["Rh", "4a", 0, 0, 0], ["Au", "4c", 0, 0.7494, 0.25]], "relaxed_in": "r²SCAN", "before_relaxation": {"source": "a calculated one from the Alexandria database", "space_group": "Cmcm", "cell": {"a": 4.155, "b": 13.522, "c": 10.769}, "sites": [["La", "4c", 0, 0.0769, 0.25], ["La", "8f", 0, 0.3622, 0.0643], ["Rh", "4a", 0, 0, 0], ["Au", "4c", 0, 0.7491, 0.25]]}}, "notes_on_the_results": {"notes": ["In a separate calculation of its elastic constants at 0 K, a strain lowered the structure's energy, so it came out mechanically unstable. These values are for it undistorted.", "Another structure of this formula, one built by analogy with a form of La₃RhPb, in space group Pnma, lies 20 meV per atom below the crystal. That structure has a formation energy of −0.727 eV per atom and 28.4 Å³ per atom, and is listed with 20 atoms in its primitive cell. On its own mesh of k-points, that structure's gap is zero in r²SCAN.", "No lower state came from starting with parallel or opposed spins."]}, "run_times": {"relaxation_and_ground_state": ["The learned potential PET-MAD, first guess at the structure, which DFT may not use (10 atoms): 14 s on 4 vCPUs (AMD EPYC).", "r²SCAN single point, 13 runs (10 atoms): from 15 s (120 k-points, light settings) to 61 s (120 k-points, spin-polarised, light settings) on 4 vCPUs (AMD EPYC), summing to 8.2 min.", "r²SCAN single point, 4 runs (spin-polarised, light settings): from 18 s to 38 s (both of those: 20 atoms, 60 k-points) on 16 vCPUs (AMD EPYC), summing to 1.8 min.", "r²SCAN relaxation (10 atoms, 144 k-points, 6 steps): 18 s on 16 vCPUs (AMD EPYC).", "r²SCAN single point with band energies (10 atoms, 180 k-points, bands at 160 k-points): 16 s on 16 vCPUs (AMD EPYC).", "r²SCAN single point with density of states (10 atoms, 96 k-points, 768-point k-mesh for the density of states): 15 s on 16 vCPUs (AMD EPYC).", "r²SCAN+SOC single point with density of states (10 atoms, 96 k-points, 768-point k-mesh for the density of states): 53 s on 16 vCPUs (AMD EPYC).", "Together these used 89 vCPU-minutes."]}}